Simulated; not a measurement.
{"material": "amorphous Al₅₇Si₂₃Y₂₀ oxide", "family": "amorphous high-κ oxides", "design": {"base": "Al", "second": "Y", "second_percent": 20, "third": "Si", "third_percent": 23, "fourth": null, "fourth_percent": 0, "nitrogen": 0}, "nominal_atomic_percent": {"Al": 21.8, "O": 61.76, "Si": 8.8, "Y": 7.65}, "method": "One cell of this glass, which learned potentials quenched from the melt and DFT then relaxed. One cell's values scatter about the glass's. Springs kept the hot anions from pairing. So fast a quench leaves more disorder than a real glass has, and the composition may really crystallise or unmix. VASP then calculated the cells in r²SCAN+rVV10 at one k-point, without spin. A cell counts as relaxed if no force is over 0.15 eV/Å. A learned potential proposes how the ions follow a strain or a field, and directions in which it slides are pinned. That can leave one cell's modulus a fifth too high. The moduli are Voigt's averages, an upper bound. Neighbours are counted within 1.32 times the cation's usual distance to its three nearest anions, and their means are over the cations. The mean bond length averages each kind of bond's median. The formation energy is from the elements' crystals and molecules, whose runs had their own cutoff and k-meshes, with no correction. The electrons' responses are plain r²SCAN's. The spectrum is of independent electrons on a finer mesh, with the empty bands raised by HSE06's shift. Tauc's line is fitted where α is 30,000 to 200,000 per cm, and no gap is given where it ends well below the cells' lowest transitions. The index is at 633 nm, from ε∞ in a finite field, with that spectrum's dispersion.", "check_against_measurements": {"summary": "Against measurements on dense films and bulk glasses of oxides and oxynitrides, this method's mean error, and its root-mean-square error in a change, were: density 1% low and 5% (45 cases); Young's modulus 18% low and 21% (29 cases); index 1% high and 3% (34 cases); dielectric constant κ 3% low and 37% (76 cases); Tauc gap 13% low and 23% (31 cases, and 1 with no value). Over amorphous materials of all sorts, they were 1% high and 2% for 50 bond lengths, and 1% high and 13% for 53 coordination numbers. No formation energy or thermal conductivity was compared.", "properties": {"density": {"bar": "met", "least_change_taken_as_resolved": "12%"}, "Young's modulus": {"bar": "missed, with an error in a change of 21% (23% among films), against a bar of 11% and 64% for predicting no change", "least_change_taken_as_resolved": "26%"}, "refractive index": {"bar": "missed, with an error in a change of 4.1% among films, against a bar of 3.5% and 19% for predicting no change", "least_change_taken_as_resolved": "7%"}, "dielectric constant κ": {"bar": "missed, with an error in a change of 37% (45% among films), against a bar of 15% and 90% for predicting no change", "least_change_taken_as_resolved": "57%"}, "Tauc gap": {"bar": "missed, with an error in a change of 23%, against a bar of 9% and 39% for predicting no change", "least_change_taken_as_resolved": "26%"}, "mean bond length": {"bar": "missed, with an error in a change of 2.7% among films, against a bar of 2% and 22% for predicting no change", "least_change_taken_as_resolved": "4%"}, "mean coordination number": {"bar": "missed, with an error in a change of 13% (15% among films), against a bar of 10% and 69% for predicting no change", "least_change_taken_as_resolved": "17%"}}}, "atoms_in_the_cell": {"Al": 22, "O": 63, "Si": 9, "Y": 8}, "density_g_per_cm3": 3.52, "youngs_modulus_gpa": 110.617, "mean_coordination": 4.692, "mean_bond_length_angstrom": 1.914, "formation_energy_ev_per_atom": -3.286, "static_dielectric_constant": 9.381, "refractive_index": 1.715, "tauc_gap_ev": 6.026, "bulk_modulus_gpa": 78.926, "shear_modulus_gpa": 43.673, "electronic_dielectric_constant": 2.894, "hse06_gap_between_levels_at_gamma_ev": 5.598, "failures": [], "structure_from_the_learned_potential": {"cubic_cell_side_angstrom": 10.663, "positions_angstrom": {"Al": [[6.404, 3.101, 2.791], [1.055, 3.702, 1.729], [3.529, 1.358, 9.654], [6.471, 8.348, 1.665], [0.018, 6.888, 2.842], [10.063, 3.358, 7.409], [7.524, 5.918, 2.225], [4.223, 9.449, 2.781], [0.517, 4.027, 4.405], [9.147, 7.71, 6.16], [2.591, 8.193, 4.337], [0.423, 9.246, 5.379], [1.139, 7.158, 7.64], [4.118, 6.859, 7.995], [2.422, 9.367, 9.125], [7.754, 4.392, 8.716], [8.91, 3.758, 0.8], [3.227, 5.512, 5.506], [8.65, 1.468, 9.29], [0.432, 5.281, 10.009], [1.284, 1.626, 5.287], [9.99, 0.756, 1.358]], "O": [[7.457, 7.111, 0.937], [0.889, 10.041, 8.655], [6.04, 4.31, 8.495], [9.491, 8.28, 2.197], [10.199, 2.638, 1.355], [0.285, 4.245, 8.6], [0.365, 6.871, 9.22], [0.971, 7.528, 1.375], [8.351, 3.621, 7.256], [0.805, 7.794, 4.189], [2.191, 9.277, 5.689], [5.528, 1.543, 6.541], [3.7, 10.523, 8.598], [6.58, 9.914, 0.823], [1.913, 5.858, 6.705], [1.937, 1.324, 7.042], [7.493, 7.654, 6.738], [0.625, 3.261, 6.142], [2.715, 7.921, 8.203], [9.007, 0.121, 2.82], [10.128, 1.657, 8.173], [5.612, 7.545, 8.705], [3.69, 5.413, 8.88], [1.796, 1.676, 9.557], [7.131, 8.808, 3.271], [5.057, 4.734, 0.386], [3.03, 1.661, 4.634], [4.728, 3.6, 3.331], [4.751, 8.119, 1.751], [4.832, 0.353, 2.539], [7.193, 0.835, 8.5], [8.336, 3.174, 9.886], [7.864, 8.639, 9.182], [7.616, 4.199, 1.937], [8.825, 6.215, 3.423], [10.639, 8.265, 6.853], [0.635, 10.303, 1.356], [2.657, 9.18, 0.147], [3.973, 4.08, 6.306], [0.52, 2.355, 3.814], [1.65, 4.647, 0.378], [6.705, 1.885, 1.573], [7.089, 5.389, 5.231], [4.008, 2.953, 9.175], [9.624, 5.35, 0.391], [0.507, 5.078, 2.895], [9.104, 0.486, 10.584], [9.216, 8.877, 4.797], [8.048, 0.565, 6.025], [4.398, 9.053, 4.485], [3.368, 6.609, 4.056], [5.877, 9.815, 7.02], [2.504, 9.165, 2.766], [4.516, 6.623, 6.333], [8.028, 6.116, 8.862], [4.872, 0.834, 10.623], [9.358, 3.916, 4.569], [2.563, 2.906, 2.165], [5.982, 6.21, 2.978], [7.031, 2.634, 4.317], [2.387, 4.215, 4.406], [0.133, 0.306, 5.291], [9.585, 6.063, 5.888]], "Si": [[3.212, 2.976, 3.635], [1.612, 9.045, 1.374], [8.641, 5.32, 4.825], [5.785, 0.635, 1.291], [7.219, 7.418, 8.337], [4.769, 4.357, 9.533], [0.971, 0.94, 8.358], [6.755, 0.534, 6.906], [8.723, 9.216, 3.265]], "Y": [[4.081, 5.799, 2.029], [3.874, 10.66, 6.16], [5.903, 7.402, 4.897], [6.056, 3.607, 6.093], [2.385, 3.788, 7.764], [5.868, 9.833, 9.314], [9.37, 7.679, 10.569], [9.01, 1.661, 4.468]]}}, "structure_relaxed_by_dft": {"cubic_cell_side_angstrom": 10.657, "positions_angstrom": {"Al": [[6.404, 3.103, 2.785], [1.065, 3.69, 1.724], [3.518, 1.357, 9.665], [6.462, 8.341, 1.662], [0.016, 6.877, 2.841], [10.056, 3.365, 7.402], [7.522, 5.921, 2.216], [4.213, 9.462, 2.789], [0.524, 4.025, 4.4], [9.132, 7.711, 6.163], [2.584, 8.188, 4.343], [0.419, 9.236, 5.381], [1.137, 7.153, 7.633], [4.115, 6.855, 7.994], [2.42, 9.357, 9.118], [7.749, 4.384, 8.712], [8.903, 3.757, 0.798], [3.224, 5.504, 5.5], [8.644, 1.459, 9.284], [0.436, 5.288, 10.011], [1.286, 1.619, 5.283], [9.983, 0.756, 1.356]], "O": [[7.45, 7.112, 0.927], [0.881, 10.029, 8.656], [6.034, 4.307, 8.502], [9.486, 8.276, 2.189], [10.192, 2.637, 1.353], [0.287, 4.251, 8.597], [0.371, 6.874, 9.219], [0.983, 7.517, 1.388], [8.342, 3.618, 7.246], [0.803, 7.79, 4.186], [2.184, 9.265, 5.697], [5.533, 1.546, 6.526], [3.691, 10.521, 8.602], [6.579, 9.907, 0.818], [1.903, 5.855, 6.692], [1.927, 1.32, 7.042], [7.477, 7.648, 6.736], [0.623, 3.255, 6.135], [2.713, 7.913, 8.194], [9.004, 0.125, 2.819], [10.116, 1.665, 8.17], [5.604, 7.536, 8.713], [3.685, 5.412, 8.883], [1.785, 1.671, 9.561], [7.124, 8.806, 3.266], [5.056, 4.728, 0.403], [3.029, 1.655, 4.635], [4.734, 3.592, 3.322], [4.738, 8.132, 1.752], [4.84, 0.364, 2.544], [7.197, 0.827, 8.481], [8.327, 3.163, 9.881], [7.861, 8.639, 9.172], [7.613, 4.201, 1.936], [8.832, 6.213, 3.41], [10.627, 8.258, 6.853], [0.635, 10.296, 1.356], [2.653, 9.17, 0.148], [3.969, 4.071, 6.305], [0.527, 2.353, 3.806], [1.658, 4.648, 0.38], [6.718, 1.886, 1.57], [7.085, 5.393, 5.209], [3.996, 2.951, 9.187], [9.618, 5.347, 0.392], [0.517, 5.072, 2.891], [9.103, 0.471, 10.575], [9.211, 8.866, 4.794], [8.038, 0.531, 5.992], [4.385, 9.046, 4.486], [3.357, 6.602, 4.05], [5.86, 9.801, 7.009], [2.496, 9.172, 2.777], [4.517, 6.61, 6.331], [8.025, 6.106, 8.853], [4.868, 0.831, 10.619], [9.361, 3.918, 4.565], [2.564, 2.876, 2.156], [5.98, 6.225, 2.965], [7.037, 2.637, 4.312], [2.393, 4.207, 4.393], [0.133, 0.301, 5.287], [9.573, 6.062, 5.895]], "Si": [[3.221, 2.965, 3.624], [1.613, 9.038, 1.382], [8.641, 5.321, 4.817], [5.79, 0.637, 1.288], [7.211, 7.407, 8.338], [4.763, 4.353, 9.539], [0.959, 0.937, 8.358], [6.753, 0.522, 6.89], [8.718, 9.213, 3.263]], "Y": [[4.071, 5.828, 2.014], [3.867, 0.004, 6.162], [5.905, 7.415, 4.9], [6.059, 3.61, 6.085], [2.384, 3.784, 7.764], [5.864, 9.829, 9.299], [9.363, 7.704, 10.564], [9.008, 1.661, 4.47]]}}, "run_times": ["melt and quench on the learned potential PET-MAD-S 1.6 (with VASP's single points, to correct its pressure), 6 runs (102 atoms): 3,258 to 7,300 s each on 4 vCPUs (AMD EPYC, Intel Xeon).", "r²SCAN+rVV10 relaxation in VASP, 6 runs (102 atoms): 217 to 448 s each on 16 vCPUs (AMD EPYC, Intel Xeon).", "r²SCAN response to a field in VASP, 4 runs (102 atoms): 599 to 2,600 s each on 16 vCPUs (AMD EPYC, Intel Xeon).", "r²SCAN+rVV10 force constants in VASP, 4 runs (102 atoms): 363 to 792 s each on 16 vCPUs (AMD EPYC, Intel Xeon).", "r²SCAN+rVV10 elastic constants in VASP, 6 runs (102 atoms): 935 to 3,089 s each on 16 vCPUs (AMD EPYC, Intel Xeon).", "HSE06 levels in VASP, 4 runs (102 atoms): 188 to 317 s each on 16 vCPUs (AMD EPYC).", "r²SCAN optical spectrum in VASP, 4 runs (102 atoms): 356 to 811 s each on 16 vCPUs (AMD EPYC, Intel Xeon).", "r²SCAN response to a field in VASP (again, by damped steps, as the Born charges had missed their sum rule) (102 atoms): 2,146 s on 16 vCPUs (AMD EPYC)."]}